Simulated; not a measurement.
{"step": "MoOF4* → MoF4* + O*", "covered_by": "Si*, 12 in the cell, or 10.7 a nm²", "face": "Mo(110)", "about": "Part of a network of reactions for the thermal atomic layer deposition of Mo on itself. The slab was cut from the crystal at rev-vdW-DF2's lattice (a = 3.149 Å), and is 6.7 Å thick, with its lowest 50% of atoms held. In rev-vdW-DF2's tests of this slab with Cl, CO and an adatom, a finer k-mesh than the energies' moved an energy of adsorption by up to 0.03 eV (1.5%), a wider cell (where the site was the same) by 0.02 eV (0.8%), and more held layers by 0.02 eV (0.9%), where the percentages are of those energies' mean size. ", "method": "Plane-wave PAW DFT in our DFT code. rev-vdW-DF2 made the structures and vibrations, from starts that learned potentials proposed, and r²SCAN+rVV10, optB88-vdW and RPBE are single points on those structures. optB88-vdW is close kin to rev-vdW-DF2, so their agreement shows little. RPBE has no dispersion, so it binds large fragments too weakly, to the slab and to each other. A star marks what is adsorbed. Energies are electronic, with no zero-point energy unless they say so. PET-MAD ran with D3 dispersion. The slab is Mo64, with its lowest 32 atoms held, in a cell of 1.12 nm² by 27.5 Å, with a dipole correction. Its k-mesh is 2×2 shifted for structures and 3×3 for energies, which are extrapolated from a Gaussian smearing of 0.2 eV. Each energy had a search for lower electronic states. rev-vdW-DF2's also tested for a magnet, and the other methods have spin only where it found one. In a bond or a structure the slab's atoms are marked (s) and the layer's (l), and z is from the slab's highest atom under the layer alone. Atoms count as bonded within 1.22 times the sum of their covalent radii plus 0.1 Å, and hollows of different stacking aren't told apart. Wavenumbers are with the slab held still, so by the reduced mass the stretch of a bond to one of its atoms is too low, by up to about half where that atom is much the lighter. The layer is held still too, so the stretch of a heavy atom's bond to one of its light atoms can be several times too low. The layer serves as the surface. Its atoms stay near their places in the lowest arrangement found in which all touch the slab, and none of the slab's moves by over about 1.8 Å. Each energy is taken against that layer alone. Whatever the equation names is added to the whole layer. Whether such a layer would form, or last at a process's temperature, isn't tested here. Each reactant and product is at its lowest found, in a cell of its own with the whole layer. But MoOF4* was sought by landing the free molecule, so a lower form may lie behind a barrier. A path may pass through such a form, and the values still count from the given one.", "the_layer_alone_in_rev-vdW-DF2": {"copies_by_their_bonds": {"Si to 4 Mo": 8, "Si to 3 Mo": 4}, "contacts_of_bonding_length_between_copies": {"Si–Si": 12}}, "search": "The learned potential PET-MAD began 36 scans and 80 guesses with the bonds half made, and refined the lowest. Another search began from a low pose of MoOF4* that DFT had relaxed. DFT tried only the lowest few paths, and a lower one may exist. Moves between sites are taken to be faster than the step.", "known_errors": ["Against 15 barriers of small molecules on Ru, Rh, Ir and NiAl, derived from measurements (three are those of functionals that match molecular beams, one of them RPBE), the mean absolute error was 0.41 eV (46% of the mean size) in rev-vdW-DF2, 0.50 (55%) in r²SCAN+rVV10, 0.35 (39%) in optB88-vdW and 0.16 (18%) in RPBE. On average rev-vdW-DF2 put the 7 from the gas 0.56 eV (77%) too low, the 5 splittings on the surface 0.29 eV (31%) too low and the 3 recombinations 0.28 eV (22%) too high. In rev-vdW-DF2, 29 differences between them of over 0.2 eV (0.87 on average) were 58% off, and 86% had the right sign. So rev-vdW-DF2 missed our pass mark (0.2 eV and 25%, with differences under 50% off and 85% right in sign). RPBE met it. Trends between faces are barely tested. No measured case had a halogen, a precursor or a large ligand, or was on Mo or a silicide.", "In all 26 whole reactions that were checked against tabulated enthalpies (of metal halides, carbonyls and RuO₄), all four methods put the way from the gaseous precursor to the film too far uphill, by a mean 1.6 to 1.9 eV a molecule (47% to 57% of the mean size). Their spread doesn't show this error, and how it's shared among the steps is unknown.", "That check is of clean faces. Among spectators only two values were checked, water's binding among O on Ru and CO's barrier to burning among O on Rh (with 0.44 of a layer, against the measured 0.5), and the mean absolute error was 0.18 eV (20% of the mean size) in rev-vdW-DF2, 0.33 (37%) in r²SCAN+rVV10, 0.18 (21%) in optB88-vdW and 0.27 (30%) in RPBE. These are too few for a pass.", "A lower arrangement may exist. A fragment that is no step's reactant has seldom had such a start.", "Of 161 random states and tops on covered faces, a search twice as long from another seed found one lower by over 0.1 eV for 29 (18%), by 1.12 eV at most, and only a higher one for 25. It found one for 1 of the 2 that had none.", "In 14 random cases with no spin in the narrower cells, VASP's r²SCAN+rVV10 gave the saddles' heights over their two ends within 0.008 eV of this program's on average (1.0% of their mean size), and 0.04 eV at worst."], "outcome": "On the lowest proposed path DFT couldn't converge this step's saddle, so the barrier is only an estimate, which may be too high or too low. The top is no stationary point: DFT relaxed it with its reacting coordinates held where PET-MAD's path was highest, and with springs on any other bond within the adsorbate that was about to part. Its distances from the slab were held too, as a first relaxation slid away from that point or was otherwise unsound. ", "top_above_the_reactants_eV": {"clean": {"rev-vdW-DF2": 0.13, "r²SCAN+rVV10": 0.12, "optB88-vdW": 0.12, "RPBE": 0.1}}, "top_above_the_free_molecule_eV": {"clean": {"rev-vdW-DF2": -3.48, "r²SCAN+rVV10": -4.07, "optB88-vdW": -3.59, "RPBE": -1.91}}, "in_rev-vdW-DF2": {"apart": {"MoOF4*": "F to 1 Si"}, "at_the_top": {"bonds_to_the_slab_Å": {"F4–Si(l)": [1.71]}, "own_bonds_Å": {"Mo1–F2": 1.87, "Mo1–F3": 1.88, "Mo1–F4": 2.14, "Mo1–F5": 1.87, "Mo1–O6": 1.71}, "bader_charge_e": -0.92, "bader_charges_e": {"Mo1": 2.54, "F2": -0.57, "F3": -0.62, "F4": -0.86, "F5": -0.58, "O6": -0.82}, "work_function_eV": {"the_layer_alone": 5.19, "with_it": 5.73}, "moment_of_the_cell_μB": 0.91, "wavenumbers_cm-1": "29i 23 49 56 73 104 138 164 206 209 226 280 324 483 604 658 670 863", "structure_Å": "Mo1 0.00 0.00 5.06; F2 -0.90 -0.53 6.61; F3 -1.59 0.56 4.21; F4 0.89 1.06 3.42; F5 1.16 1.09 6.03; O6 0.63 -1.46 4.43; Si(l) 0.65 0.78 1.76"}}, "notes": ["MoOF4* is bound differently on the clean face (Mo to 4 Mo; F to 1 Mo (×3); O to 3 Mo), so the two faces' values are of unlike states.", "MoOF4* is taken as it lands from the gas, with no full bond from its Mo to the slab. A form with one may be much lower, and may be the one in which it lands on another face.", "Past the top further bonds part, to give MoF* + 3 F* + O*, so the path doesn't end at the equation's products.", "The two faces' tops are bound in unlike ways, so their difference includes a change of path."], "doubts": ["Some of these results are doubtful; see the notes after them."], "notes_on_the_results": {"doubts": ["On PET-MAD 55 of 112 starts of MoOF4* on the clean face broke up, so it may split as it lands. Its state is only the lowest that stayed whole."]}, "run_times": ["a search for a fragment's layers with the learned potential PET-MAD (89 atoms): 1,412 s on 16 vCPUs (AMD EPYC).", "anneals by molecular dynamics, and relaxations with a learned potential, and not DFT (76 atoms): 113 s on one shared H100.", "relaxations with a learned potential, and not DFT (76 atoms): 1 s on one shared H100.", "rev-vdW-DF2 relaxation of a slab in our DFT code, 5 runs (76 atoms): 47 to 186 s each on 16 vCPUs (AMD EPYC, Intel Xeon).", "rev-vdW-DF2 single point on a slab in our DFT code, with a search for lower electronic states, 4 runs (76 to 82 atoms): 39 to 579 s each on 16 vCPUs (AMD EPYC).", "a search for a fragment's poses with the learned potential PET-MAD (82 atoms): 642 s on 16 vCPUs (Intel Xeon).", "a search for a step's saddles with the learned potential PET-MAD, 2 runs (82 atoms): 2,192 to 4,341 s each on 16 vCPUs (Intel Xeon).", "rev-vdW-DF2 search for a saddle and its ends in our DFT code, with the learned potential PET-MAD choosing the steps, 2 runs (82 atoms): 3,650 to 27,545 s each on 16 vCPUs (AMD EPYC, Intel Xeon).", "r²SCAN+rVV10 single point on a slab in our DFT code, with a search for lower electronic states, 2 runs (76 to 82 atoms): 149 to 1,525 s each on 16 vCPUs (AMD EPYC, Intel Xeon).", "optB88-vdW single point on a slab in our DFT code, with a search for lower electronic states, 2 runs (76 to 82 atoms): 47 to 483 s each on 16 vCPUs (AMD EPYC).", "RPBE single point on a slab in our DFT code, with a search for lower electronic states, 2 runs (76 to 82 atoms): 33 to 413 s each on 16 vCPUs (AMD EPYC).", "rev-vdW-DF2 relaxation of a held top in our DFT code, with the learned potential PET-MAD choosing the steps, 2 runs (82 atoms): 100 to 218 s each on 16 vCPUs (AMD EPYC, Intel Xeon).", "rev-vdW-DF2 force constants of an adsorbate by finite differences in our DFT code (82 atoms): 1,247 s on 16 vCPUs (AMD EPYC)."]}